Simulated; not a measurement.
{"formula": "BaCo(PO4)2", "space_group": "C2/m", "property": "magnetic ordering temperature, exchange couplings and magnons", "method": {"name": "r²SCAN+U (U = 2.3 eV on Co) fit to collinear orders' energies, with a classical Monte Carlo", "program": "The DFT code and UppASD 6.0.2", "known_error": "On oxides and fluorides with a U it was mostly too low, and came within a quarter of the measured ordering temperature for 7 of 9 in our first test but only 1 of 11 in a second, where it gave 0.1 to 2 times the measured one, and it was far too high for a ferromagnetic iodide."}, "notes": ["The couplings are from the energies of collinear orders, with the relaxed crystal held. 10 runs were made, in cells of up to 24 atoms. The k-meshes have 64 to 72 points.", "They are fitted to E = −Σ J e·e over pairs of unit vectors, so a positive J favours parallel spins. There are 5 couplings, out to 9.2 Å, which take in those of longer bonds. The fit has no separate term for 2 bonds within that reach, the shortest at 7.80 Å, so their couplings are either missing or taken in by others. They have as many terms as there are energies, so nothing tests the fit.", "The magnons are from linear spin-wave theory without anisotropy.", "The Curie–Weiss temperature is much rougher than an ordering temperature, and can have the wrong sign where couplings compete.", "A coupling's neighbours are the number of such pairs that an atom of its first site has, on average.", "With the same couplings, quantum spins S would have mean-field and Curie–Weiss temperatures (S + 1)/S times as large as these classical ones.", "With a U the couplings and magnons may still be too strong. Classical spins order too low, which can hide that in the temperature.", "The remaining notes are on the crystal's structure and ground state.", "In our tests on oxides, the gap in r²SCAN with a U missed measured ones by 0.5 eV on average, and was about as often too wide as too narrow.", "r²SCAN+U can choose the wrong magnetic order, or give one to a crystal that really has none."], "caution": "Some of these results are doubtful; see the notes after them.", "structure": {"cell": {"a": 7.797, "b": 5.1, "c": 7.704, "beta": 95.92}, "sites": [["Ba", "2a", 0, 0, 0], ["Co", "2c", 0, 0, 0.5], ["P", "4i", 0.3744, 0, 0.6925], ["O", "4i", 0.2332, 0, 0.5372], ["O", "4i", 0.3188, 0, 0.8754], ["O", "8j", 0.0123, 0.2519, 0.3223]], "relaxed_in": "r²SCAN+U (U = 2.3 eV on Co)", "starting_structure": "a guess, made by putting other elements into a structure that a learned potential had relaxed, and scaling its cell"}, "values": {"neel_temperature_K": 14, "mean_field_temperature_K": 34, "curie_weiss_temperature_K": -55, "model_keeps_the_order": true, "magnon_bandwidth_meV": 23, "fastest_magnon_speed_km_per_s": 14, "slowest_magnon_speed_km_per_s": 2.2, "mean_spins_with_what_they_induce_μB": {"Co": 1.0}, "chief_couplings": [{"pair": "Co–Co", "distance_Å": 4.66, "neighbours": 4, "spins": "opposed", "J_meV": -2.88}, {"pair": "Co–Co", "distance_Å": 5.1, "neighbours": 2, "spins": "parallel", "J_meV": -1.36}, {"pair": "Co–Co", "distance_Å": 7.7, "neighbours": 2, "spins": "opposed", "J_meV": -0.04}, {"pair": "Co–Co", "distance_Å": 8.65, "neighbours": 4, "spins": "parallel", "J_meV": 0.01}, {"pair": "Co–Co", "distance_Å": 9.24, "neighbours": 4, "spins": "opposed", "J_meV": 0.0}]}, "ground_state": {"method": "r²SCAN+U", "program": "dft", "energy_above_hull_meV_per_atom": 79, "magnetic_order": "antiferromagnetic"}, "notes_on_the_results": {"notes": ["All of one atom's couplings add up to: Co +8.92 meV. In such a sum each counts as positive where it favours this order. In the model, parallel spins lie 12 meV per spin above this order, with the structure held.", "In the model this order is stable against every small turn, so no spiral, canting or other order lies lower.", "In one direction its order has next to no stiffness, since its layers or chains are hardly coupled or since couplings cancel, and a lone layer or chain of such spins never quite orders. So the Monte Carlo's figure is only an estimate: the temperature at which the order spreads across the finite sample that was simulated, or across one of its layers. Whether and where the real crystal orders would depend on its anisotropy and on quantum fluctuations, which are left out."]}, "run_times": {"this_property": ["r²SCAN+U single point, 10 runs (24 atoms, spin-polarised): from 13 s (64 k-points) to 27 s (72 k-points) on 16 vCPUs (AMD EPYC), summing to 3.0 min.", "UppASD, classical Heisenberg Monte Carlo temperature scan with the model's ground state and spin waves (2 spins and 16 couplings per cell, supercells of some thousands of spins): 28 s on 16 vCPUs (AMD EPYC).", "Together these used 56 vCPU-minutes."]}}